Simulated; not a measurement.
{"formula": "Cs3AcPu2S6", "space_group": "C2/m", "property": "a calculation that gave no result", "of": {"calculation": "an absorption spectrum", "settings": {"gap": "HSE06", "wavelength": 589, "thickness": 500}}, "method": {"name": "an absorption spectrum, for the crystal as relaxed in r²SCAN+rVV10", "program": "dft"}, "notes": ["The remaining notes are on the crystal's structure and ground state.", "A partly filled 5f shell has several states in r²SCAN, and a calculation can end in one that is up to 0.1 eV per atom above the lowest, with another gap and another ranking of the magnetic orders.", "With moments on an open 5f shell, the gap in r²SCAN+rVV10 was typically one to two thirds of HSE06's in our tests, both without spin–orbit coupling, which may narrow them.", "r²SCAN+rVV10 can choose the wrong magnetic order, or give one to a crystal that really has none."], "caution": "The crystal's structure or ground state is in some doubt; see the notes after the results.", "structure": {"cell": {"a": 7.397, "b": 12.811, "c": 8.389, "beta": 107.14}, "sites": [["Cs", "2a", 0, 0, 0], ["Cs", "4g", 0, 0.3359, 0], ["Ac", "2d", 0, 0.5, 0.5], ["Pu", "4h", 0, 0.1669, 0.5], ["S", "4i", 0.2139, 0, 0.6866], ["S", "8j", 0.2369, 0.3258, 0.6878]], "relaxed_in": "r²SCAN+rVV10", "starting_structure": "a calculated one from the Alexandria database"}, "ground_state": {"method": "r²SCAN+rVV10", "program": "dft", "energy_above_hull_meV_per_atom": 10, "magnetic_order": "antiferromagnetic"}, "notes_on_the_results": {"notes": ["It was stopped before it finished.", "The remaining notes are on the crystal's structure and ground state.", "The ground state's moments on plutonium are the spins alone, without the orbital moments that spin–orbit coupling brings. The real moments on plutonium, and their order, may be quite different, or they may vanish.", "In its magnetic order, a distortion shifts atoms by up to 0.02 Å, which is averaged out in the structure that is given."]}, "run_times": {"this_calculation": ["r²SCAN+rVV10 single point with independent-particle optics, with its SCF unconverged (48 atoms, 40 k-points, 1 k-point for the optics, 220 empty bands, spin-polarised): 1.7 h on 16 vCPUs (Intel Xeon).", "r²SCAN+rVV10 single point with independent-particle optics, with its SCF unconverged, 2 runs (48 atoms, 40 k-points, 406 empty bands, spin-polarised): 37 to 64 min each on 32 vCPUs (Intel Xeon).", "r²SCAN+rVV10 single point with independent-particle optics, out of memory (48 atoms, 40 k-points, 406 empty bands, spin-polarised): 1 s on 32 vCPUs (AMD EPYC).", "Together these used 81 vCPU-hours."]}}